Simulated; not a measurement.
{"formula": "LaAm4O(BO3)3", "space_group": "Cm", "property": "relaxed structure and formation energy", "method": {"name": "r²SCAN", "program": "dft", "known_error": "On compounds of Pa to Cm in our tests, with or without rVV10, it missed over 50 measured formation enthalpies by 0.07 to 0.08 eV per atom and 147 volumes by 2.2% on average."}, "notes": ["DFT took every step of the relaxation. No distortion of lower symmetry was looked for, except any that an order of spins or orbitals brings, so the crystal may be unstable against one.", "The hull is built from a list of measured and predicted phases of these elements, in the same method. Most of those were relaxed by a learned potential and then loosely by DFT, which in a few left the potential's cell as it was.", "In our tests the cohesive energies of Th to Cm missed by up to 1 eV per atom.", "The density takes Am's mass number as 243.", "A label such as Am1 counts that element's sites, in the structure's order.", "Our list of phases has no other structure of this formula, so none was compared.", "Nearly all the compounds of Am from which the hull is built are copies of like elements' compounds, so a missing competing phase is likelier than usual.", "A partly filled 5f shell has several states in r²SCAN, and a calculation can end in one that is up to 0.1 eV per atom above the lowest, with another gap and another ranking of the magnetic orders. In our tests against measurement, r²SCAN bound trivalent americium too weakly, by about 0.8 eV for each Am atom, and tetravalent by 0.4. So it can make americium divalent where it really isn't.", "The moments on americium are the spins alone, without the orbital moment. In trivalent americium, the usual kind, the orbital moment cancels the spin, so americium may really have no moment.", "Americium has no stable isotope, so this crystal is radioactive.", "r²SCAN can give a metal moments that are too large, or that the real one lacks, and can choose the wrong order."], "caution": "Some of these results are doubtful; see the notes after them.", "values": {"formation_energy_eV_per_atom": -2.948, "energy_above_hull_meV_per_atom": 60, "cohesive_energy_eV_per_atom": 6.28, "band_gap_eV": 0.0, "states_at_fermi_level_per_eV_per_atom": 0.06, "unenhanced_sommerfeld_coefficient_mJ_per_K2_per_mol_of_atoms": 0.15, "density_g_per_cm3": 8.27, "volume_Å3_per_atom": 14.54, "magnetic_order": "ferromagnetic", "kind_of_order_is_decided_in_this_method": true, "net_moment_μB_per_formula_unit": 28.0, "formation_energy_with_spin_orbit_eV_per_atom": -2.917, "band_gap_with_spin_orbit_eV": 0.0, "states_at_fermi_level_with_spin_orbit_per_eV_per_atom": null, "dimensions_of_bonding": 3, "is_polar": true, "nearest_neighbours_Å": {"B–O": 1.38, "La–O": 2.36, "Am–O": 2.42}, "neighbours": {"La": "6 O at 2.36 to 2.61 Å [LaO₆ octahedron, uneven bonds, angles 75 to 109°; 2 more O at 3.21 Å]", "Am1": "6 O at 2.42 to 2.56 Å [AmO₆ octahedron, angles 80 to 104°]", "Am2": "7 O at 2.47 to 2.85 Å [1 more O at 3.09 Å]", "B1 and B2": "3 O at 1.38 to 1.39 Å", "O1": "1 B at 1.38 Å and 2 La at 2.50 and 2.61 Å", "O2": "2 La at 2.36 Å and 2 Am at 2.42 Å", "O3": "1 B at 1.39 Å, 2 Am at 2.47 and 2.50 Å and 1 La at 2.49 Å", "O4 and O5": "1 B at 1.38 to 1.39 Å and 3 Am at 2.47 to 2.60 Å", "O6": "1 B at 1.38 Å and 4 Am at 2.56 to 2.85 Å"}, "shortest_distances_of_other_pairs_Å": {"Am–B": 2.91, "Am–Am": 3.56, "La–La": 3.85, "La–Am": 3.99}, "lowest_mixture_of_other_formulas": [{"formula": "Am2O3", "space_group": "Ia-3", "share_of_atoms": 0.41, "formation_energy_eV_per_atom": -3.215}, {"formula": "LaBO3", "space_group": "Pnma", "share_of_atoms": 0.278, "formation_energy_eV_per_atom": -3.343, "structure_is_from": "the Materials Project"}, {"formula": "AmBO3", "space_group": "Cmcm", "share_of_atoms": 0.238, "formation_energy_eV_per_atom": -3.038, "structure_is_by_analogy": true}, {"formula": "AmB6", "space_group": "Pm-3m", "share_of_atoms": 0.074, "formation_energy_eV_per_atom": -0.5, "structure_is_by_analogy": true}], "energy_above_that_mixture_meV_per_atom": 60}, "structure": {"cell": {"a": 8.454, "b": 16.447, "c": 3.85, "beta": 102.07}, "sites": [["La", "2a", -0.0028, 0, -0.0052], ["Am", "4b", 0.1331, 0.3918, 0.3242], ["Am", "4b", 0.2538, 0.1861, 0.6437], ["B", "2a", 0.3671, 0, 0.6936], ["B", "4b", 0.4467, 0.3086, 0.084], ["O", "2a", 0.2003, 0, 0.6062], ["O", "2a", 0.8319, 0, 0.4193], ["O", "4b", 0.0826, 0.1448, 0.0694], ["O", "4b", 0.2968, 0.3331, 0.896], ["O", "4b", 0.4508, 0.0731, 0.7391], ["O", "4b", 0.4639, 0.2384, 0.2828]], "relaxed_in": "r²SCAN", "before_relaxation": {"source": "a guess, made by putting other elements into another crystal's structure, with its cell estimated from like compounds, by learned potentials and a fit to DFT's volumes", "space_group": "Cm", "cell": {"a": 8.404, "b": 16.554, "c": 3.777, "beta": 101.69}, "sites": [["La", "2a", 0, 0, 0], ["Am", "4b", 0.137, 0.3886, 0.3228], ["Am", "4b", 0.2532, 0.1819, 0.6453], ["B", "2a", 0.3733, 0, 0.6958], ["B", "4b", 0.4442, 0.3058, 0.0775], ["O", "2a", 0.2047, 0, 0.608], ["O", "2a", 0.8298, 0, 0.42], ["O", "4b", 0.0773, 0.1446, 0.0688], ["O", "4b", 0.2924, 0.3273, 0.8848], ["O", "4b", 0.4566, 0.0727, 0.74], ["O", "4b", 0.4645, 0.2348, 0.2726]]}}, "notes_on_the_results": {"notes": ["The values with spin–orbit coupling rest on a further run, with no atom moved and the spins started along c. All the others leave it out. With Pa to Cm we haven't tested the coupling's effect on the formation energy against measurement, and it can differ much between functionals and between programs. The states vary steeply with energy near the Fermi level, so their average can be far from the density at that level itself.", "The states at the Fermi level are averaged over about 0.1 eV. Its bands overlap so little that this average may be what gives it most of them, so they and the Sommerfeld coefficient are only rough.", "Through its 6 O, La shares edges with 2 La, and corners with 8 Am and 4 B. Through its 6 O, Am1 shares edges with 5 Am, and corners with 2 La, 2 Am (Am–O–Am 95 to 123°) and 5 B. Through its 7 O, Am2 shares edges with 5 Am and 2 B, and corners with 2 La, 5 Am and 3 B. Through its 3 O, B1 shares corners with 2 La and 6 Am. Through its 3 O, B2 shares edges with 2 Am, and corners with 1 La and 5 Am.", "The formation energy is relative to double hcp La, distorted double hcp Am (antiferromagnetic in r²SCAN, unlike the real metal), α-rhombohedral B and O₂ molecules.", "The relaxed crystal is itself among the listed phases, one built by analogy with a form of Ca₄LaB₃O₁₀.", "Any gap is under 0.05 eV, as the valence and conduction bands touch or nearly do. r²SCAN puts the filled 5f levels of americium too high and the empty ones too low, which can close a gap, and then makes its magnetic order unreliable. Such salts are usually insulators, so the real crystal may well have a gap.", "With spin–orbit coupling it has no gap, as the valence and conduction bands, of both spins together, touch."]}, "run_times": {"relaxation_and_ground_state": ["r²SCAN single point (18 atoms, 45 k-points, spin-polarised): 1.9 min on 4 vCPUs (Intel Xeon).", "r²SCAN single point, 24 runs (spin-polarised): from 39 s (18 atoms, 105 k-points, light settings) to 33 min (36 atoms, 192 k-points) on 16 vCPUs (Intel Xeon), summing to 82 min.", "r²SCAN relaxation (18 atoms, 160 k-points, spin-polarised, 8 steps): 5.5 min on 16 vCPUs (Intel Xeon).", "r²SCAN single point with band energies, 3 runs (18 atoms, 384 k-points, spin-polarised): from 2.8 min (bands at 15 k-points) to 7.9 min (bands at 286 k-points) on 16 vCPUs (Intel Xeon), summing to 15 min.", "r²SCAN single point with density of states (18 atoms, 81 k-points, 648-point k-mesh for the density of states, spin-polarised): 2.2 min on 16 vCPUs (Intel Xeon).", "r²SCAN+SOC single point with density of states (18 atoms, 81 k-points, 648-point k-mesh for the density of states): 18 min on 16 vCPUs (Intel Xeon).", "r²SCAN+SOC single point with band energies (18 atoms, 81 k-points, bands at 18 k-points): 7.9 min on 16 vCPUs (Intel Xeon).", "Together these used 35 vCPU-hours."]}}